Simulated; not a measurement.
{"formula": "La3Co7Pt2", "space_group": "R-3m", "property": "magnetic ground state among collinear orders", "method": {"name": "r²SCAN", "program": "dft", "known_error": "On metals of V to Ni other than oxides and halides in our tests, it told rightly whether a magnet has a net moment or is an antiferromagnet in 82 of 96, made strong magnets' net moments 14% too large on average, and gave moments to 13 of 22 that have no magnetic order. Its competing phases and elements may have used any of our builds. Put on one zero, their energies agreed within 0.13 meV per atom in nine of ten, but about one magnetic run in fifty ended in another state."}, "notes": ["The moments are spins alone, and a site's is that within a sphere whose radius is about 0.4 of its atom's shortest bond.", "A label such as La2 counts that element's sites, in the structure's order.", "The values with spin–orbit coupling rest on a further run, with no atom moved and the spins started along c. All the others leave it out.", "Moments that are too large can reverse the polarisation's sign, as they do in iron.", "r²SCAN puts the magnetic metals Cr, Fe and Co too low in energy beside many of their compounds, so one that has been made can seem unstable, most of all where that element is among its competing phases.", "In our tests r²SCAN made most magnetic metals' net moments too large, a few by over half. A weak moment can be several times too large, and even a large one may not be real."], "caution": "Some of these results are doubtful; see the notes after them.", "values": {"magnetic_order": "ferrimagnetic", "kind_of_order_is_decided_in_this_method": false, "net_moment_μB_per_formula_unit": 1.78, "magnetisation_T": 0.1, "site_moments_μB": {"La2": [0.11, -0.23], "Co1": 1.62, "Co2": [1.78, -1.63], "Pt": [0.04, 0.01]}, "spin_polarisation_at_fermi_level_percent": -19, "with_spin_orbit": {"sizes_of_spin_moments_μB": {"La": {"from": 0.0, "to": 0.22}, "Co": {"from": 1.62, "to": 1.77}}, "net_spin_moment_μB_per_formula_unit": 1.82}, "without_it_on_the_same_k_points": {"sizes_of_spin_moments_μB": {"La": {"from": 0.0, "to": 0.22}, "Co": {"from": 1.62, "to": 1.78}}, "net_spin_moment_μB_per_formula_unit": 1.83}, "list_of_orders": [{"order": "the ground state's order (spins opposed in none of the Co2–Co2 pairs at 2.52 Å, none at 2.59 Å, half of the Co1–Co2 pairs at 2.70 Å and all of the Co2–Co2 pairs at 4.37 Å)", "energy_meV_per_magnetic_atom": -47}, {"order": "spins opposed in none of the Co2–Co2 pairs at 2.52 Å, none at 2.59 Å, none of the Co1–Co2 pairs at 2.70 Å and all of the Co2–Co2 pairs at 4.37 Å", "energy_meV_per_magnetic_atom": -31}, {"order": "parallel spins", "energy_meV_per_magnetic_atom": 0}]}, "structure": {"cell": {"a": 5.11, "c": 26.766}, "sites": [["La", "3a", 0, 0, 0], ["La", "6c", 0, 0, 0.1389], ["Co", "3b", 0, 0, 0.5], ["Co", "18h", 0.1691, 0.8309, 0.2517], ["Pt", "6c", 0, 0, 0.3319]], "relaxed_in": "r²SCAN", "starting_structure": "a guess, made by putting other elements into a known structure and scaling its cell"}, "ground_state": {"method": "r²SCAN", "program": "dft", "energy_above_hull_meV_per_atom": 275}, "notes_on_the_results": {"notes": ["By their coarse meshes of k-points, the list's energies can be several meV off.", "The polarisation is averaged over about 0.1 eV, and is negative since it favours the minority spin.", "The magnetic order is undecided, since most of the net moment is that of Co spins, alone or in chains or layers, on which the other spins' couplings largely cancel, and no order was obtained that differs only in that these alternate. The values are for the one that ends lowest. Spins are parallel out to 2.59 Å, and opposed in half of the Co1–Co2 pairs at 2.70 Å.", "This is the lowest state found from 27 collinear starts. The list's distances and energies, per Co, are from rougher runs with fewer k-points, on one structure close to the final one. With the two compared states relaxed and with the full k-points, this state lies 39 meV per Co below parallel spins. The list leaves out further states, from +58 up.", "By our own fit to the orders' energies, the couplings compete. So a non-collinear order, which this search leaves out, may be lower."]}}